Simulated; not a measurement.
{"formula": "CdIn2O4", "space_group": "Fd-3m", "property": "an insulator's quasiparticle gap, with spin–orbit coupling", "method": {"name": "G₀W₀ with spin–orbit coupling, starting from the crystal as relaxed in r²SCAN", "program": "dft", "run_in": "G₀W₀ with spin–orbit coupling", "as_run": ["G₀W₀ from r²SCAN, by the DFT code, on the structure that r²SCAN relaxed in the DFT code, with the screening's full dependence on frequency and without phonons. Each band edge is then moved as spin–orbit coupling moves it in r²SCAN."], "by_quantity": ["band gap, least direct gap: G₀W₀ from r²SCAN, plus r²SCAN's shift by spin–orbit coupling"], "in_general": "One step of many-body perturbation theory corrects the band edges, usually r²SCAN's. With elements beyond Ni, each then moves as spin–orbit coupling moves it in r²SCAN. Excitons and phonons are left out. On 23 heavy-atom crystals it missed measured gaps by 0.2 eV on average and 0.9 at worst, mostly too wide. Beyond those, CsF's was 0.8 too narrow. Copper's filled d levels make gaps about 1 eV too narrow, probably partly because our basis is incomplete. The DFT code calculates the quasiparticle levels, and r²SCAN's with and without the coupling. Our own scripts extrapolate the first in plane waves and k-points, interpolate them onto the crystal's denser bands, and add the coupling's effect.", "caveats": ["No parameter was fitted to measurement, but r²SCAN is G₀W₀'s usual start here because it came nearest to measured gaps in tests, which may have included this crystal.", "It is calculated as a normal spinel, with all the Cd on the tetrahedral sites. Real samples can be partly inverted."]}, "notes": ["G₀W₀ from r²SCAN, by the DFT code, on the structure that r²SCAN relaxed in the DFT code, with the screening's full dependence on frequency and without phonons. Each band edge is then moved as spin–orbit coupling moves it in r²SCAN."], "values": {"band_gap_by_G₀W₀_plus_r²SCAN's_shift_by_spin–orbit_coupling_in_eV": 2.73, "least_direct_gap_by_G₀W₀_plus_r²SCAN's_shift_by_spin–orbit_coupling_in_eV": 2.81, "excess_of_the_least_direct_gap_over_the_band_gap_by_G₀W₀_plus_r²SCAN's_shift_by_spin–orbit_coupling_in_eV": 0.08}, "structure": {"origin_choice": 2, "cell": {"a": 9.201}, "sites": [["Cd", "8a", 0.125, 0.125, 0.125], ["In", "16d", 0.5, 0.5, 0.5], ["O", "32e", 0.2631, 0.2631, 0.2631]], "relaxed_in": "r²SCAN", "starting_structure": "a measured one from the Crystallography Open Database"}, "notes_on_the_results": {"notes": ["Band gap in G₀W₀, with spin–orbit coupling: 2.73 eV, indirect, from L to Γ. The least direct gap is 2.81 eV, at Γ. Without the coupling the band gap is 2.74 eV. The steps and the error that follow are of that gap.", "In r²SCAN, G₀W₀'s two edge states lie 1.57 eV apart. With bare exact exchange in place of r²SCAN's exchange and correlation they would lie 9.9 eV apart, so screening takes back 7.2 eV. The quasiparticles' weights Z are 0.75 at the top and 0.83 at the bottom.", "Convergence: 64 k-points, with the screening and the empty bands cut off at 100 eV, give an unconverged 2.24 eV. Extrapolating the mesh, from 27 and 64 points, changes that by +0.01 eV. Extrapolating the basis, by runs with harder PAW files and cutoffs of up to 260 eV on a coarser mesh, and by a remainder that is fitted to higher cutoffs in small cells, changes it by +0.48 eV. The numerical error is about ±0.08 eV, mostly from the basis."], "on_the_method": {"caveats": ["The numerical error is about ±0.08 eV, mostly from the basis."], "uncertainty_of_the_calculation": {"band gap": "0.08 eV"}}}, "run_times": {"this_calculation": ["G₀W₀@r²SCAN quasiparticle energies with their ground state, 7 runs (14 atoms): from 6 s (4 k-points, 512 bands, 100 eV screening cutoff) to 39 s (4 k-points, 1,940 bands, 260 eV screening cutoff) on 4 vCPUs (AMD EPYC), summing to 1.9 min.", "r²SCAN single point with band energies, 2 runs (14 atoms, 4×4×4 k-mesh): 4 s (bands at 3 k-points) and 5 s (bands at 4 k-points) on 4 vCPUs (Intel Xeon 6975P-C).", "r²SCAN+SOC single point with band energies (14 atoms, 4×4×4 k-mesh, with a search for the band edges over many further k-points): 12 s on 16 vCPUs (Intel Xeon).", "Together these used 12 vCPU-minutes."]}}